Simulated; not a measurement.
{"formula": "Cs2Co(SO4)2·6H2O", "space_group": "P2_1/c", "property": "band gap", "method": {"name": "HSE06, without phonons or spin–orbit coupling", "program": "dft", "known_error": "In our tests on 44 magnetic insulators of 3d metals, HSE06 missed the measured gap, mostly an edge of absorption, by 0.7 eV on average, and was usually too wide."}, "notes": ["Excitations within a partly filled d shell can absorb light far below this gap.", "Coordinates of k are in the reciprocal axes of the conventional cell.", "The remaining notes are on the crystal's structure and ground state.", "r²SCAN+U can choose the wrong magnetic order, or give one to a crystal that really has none."], "caution": "The crystal's structure or ground state is in some doubt; see the notes after the results.", "values": {"band_gap_eV": 5.11, "gap_type": "direct", "valence_top_at": "zone-boundary point k = (0.5, 0.5, −0.5)", "conduction_bottom_at": "zone-boundary point k = (0.5, 0.5, −0.5)", "least_direct_gap_eV": 5.11, "sizes_of_the_largest_moments_within_atomic_spheres_μB": {"Co": 2.66}}, "structure": {"cell": {"a": 6.371, "b": 12.794, "c": 9.305, "beta": 106.88}, "sites": [["Cs", "4e", 0.3519, 0.1464, 0.6321], ["Co", "2a", 0, 0, 0], ["H", "4e", 0.0248, 0.6835, 0.6523], ["H", "4e", 0.0779, 0.5962, 0.7759], ["H", "4e", 0.0844, 0.1285, 0.2385], ["H", "4e", 0.3118, 0.6406, 0.5214], ["H", "4e", 0.3155, 0.0972, 0.2151], ["H", "4e", 0.3335, 0.5628, 0.399], ["S", "4e", 0.2611, 0.6444, 0.1018], ["O", "4e", 0.0023, 0.1097, 0.8297], ["O", "4e", 0.0613, 0.6817, 0.1387], ["O", "4e", 0.16, 0.1112, 0.1638], ["O", "4e", 0.1999, 0.5779, 0.9663], ["O", "4e", 0.2949, 0.5663, 0.4935], ["O", "4e", 0.3906, 0.7355, 0.0782], ["O", "4e", 0.3985, 0.5819, 0.2299]], "relaxed_in": "r²SCAN+U (U = 2.3 eV on Co)", "starting_structure": "a calculated one from the Materials Project"}, "ground_state": {"method": "r²SCAN+U", "program": "dft", "energy_above_hull_meV_per_atom": 0, "band_gap_eV": 4.06, "magnetic_order": "ferromagnetic", "kind_of_order_is_decided_in_this_method": false}, "notes_on_the_results": {"notes": ["Both edges belong to the minority spin.", "The valence bands are as high at the zone-boundary point k = (0.5, 0, 0), to within 0.01 eV.", "The remaining notes are on the crystal's structure and ground state.", "The magnetic order is undecided, since the lowest states are too close to rank with confidence."]}, "run_times": {"this_property": ["HSE06 single point with band energies (62 atoms, 8 k-points, bands at 5 k-points, spin-polarised): 88 s on 32 vCPUs (AMD EPYC)."]}}